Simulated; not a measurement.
{"formula": "La3CrN5", "space_group": "I4/mcm", "property": "refractive index and optical absorption", "method": {"name": "r²SCAN by independent particles, moved to HSE06's gap, without excitons, local fields, phonons or spin–orbit coupling", "program": "dft", "known_error": "In our tests on 54 crystals with direct gaps over 1.2 eV, it missed the refractive index measured below the gap by 3% on average, while Abbe numbers were about a quarter too high, and absorption near the edge was often only half the measured."}, "notes": ["r²SCAN misplaces the f levels of La, so the transitions from or to them are unreliable.", "The onsets share the error of HSE06's gap. In our tests on eight compounds of Cr, Fe, Co or Ni without moments, HSE06's gap was always wider than the measured one, by 0.5 to 2.3 eV, about as much as it lay above plain r²SCAN's.", "Coordinates of k are in the reciprocal axes of the conventional cell."], "caution": "Some of these results are doubtful; see the notes after them.", "values": {"refractive_index_at_long_wavelengths": 3.01, "electronic_permittivity": 9.07, "refractive_index_at_589_nm": 3.46, "refractive_index_at_589_nm_by_polarisation": {"across c": 3.38, "along c": 3.62}, "birefringence_at_long_wavelengths": 0.093, "birefringence_at_589_nm": 0.239, "abbe_number": null, "onset_of_direct_absorption_at_1_per_μm_eV": 1.84, "onset_above_band_gap_eV": 0.59, "onset_of_direct_absorption_at_10_per_μm_eV": 2.43, "direct_absorption_at_589_nm_per_μm": 7.3, "efficiency_of_an_ideal_solar_cell_0.5_μm_thick_by_direct_absorption_percent": 22.3}, "structure": {"cell": {"a": 6.866, "c": 11.27}, "sites": [["La", "4a", 0, 0, 0.25], ["La", "8h", 0.1749, 0.6749, 0], ["Cr", "4b", 0, 0.5, 0.25], ["N", "4c", 0, 0, 0], ["N", "16l", 0.1412, 0.6412, 0.3428]], "relaxed_in": "r²SCAN", "starting_structure": "a calculated one from the Alexandria database"}, "ground_state": {"method": "r²SCAN", "program": "dft", "energy_above_hull_meV_per_atom": 0, "magnetic_order": "none"}, "notes_on_the_results": {"notes": ["Every transition is moved up by 0.55 eV, which makes the least direct gap 1.29 eV, as in HSE06. The band gap in HSE06 is 1.25 eV, and without phonons nothing is absorbed between the two.", "The transition across r²SCAN's least direct gap, at a point near k = (0, 0, 0.67), is weak: its Kane energy 2|p|²/m is 0.03 eV, as a mean over polarisations (0.05 across c and 0.00 along c). That is summed over the 2 transitions within about 0.03 eV of the lowest. The first transition at that point whose mean Kane energy is 1 eV or more lies 2.60 eV higher.", "Direct absorption that is under 1 per μm, but can still matter in a thick piece, begins at the least direct gap of 1.29 eV.", "Some polarisation reaches 1 per μm at 1.35 eV, but from 1.45 to 1.72 eV none does, and only at 1.89 eV do they all. By axis, it is first reached at 1.35 eV across c and 1.89 eV along c. In between, the strongest absorption falls back to 0.57 per μm, at 1.66 eV.", "Up to 8 eV, the mean ε₂, smoothed, has peaks of 8.7 at 3.2 eV, 9.3 at 4.7 eV and 9.0 at 6.4 eV.", "Light of 589 nm lies above the direct gap, so the index there is the real part of a complex one, which we haven't tested and which can change fast with the wavelength. The mean index rises by 0.1825 from 656 to 486 nm, for an Abbe number of 13.4, which doesn't count, since the crystal absorbs at or near those wavelengths.", "Sunlight (AM1.5G) offers 37.6 mA/cm² above the band gap of 1.25 eV, of which a film 500 nm thick on a mirror, with no reflection at its front, absorbs 25.7. With only the radiative loss of a perfect absorber with that gap, a film's efficiency would be 22.3%.", "A weaker band lies below the main absorption, and the onset at 1 per μm may be either's.", "The remaining notes are on the crystal's structure and ground state.", "At its size, the gap in r²SCAN is typically 20 to 40% too narrow, by our tests, and can be under half the real one."]}, "run_times": {"this_property": ["HSE06 single point with band energies (18 atoms, 75 k-points, bands at 4 k-points): 38 s on 16 vCPUs (AMD EPYC).", "r²SCAN single point with independent-particle optics, 2 runs (18 atoms, 5×5×5 k-mesh): 24 s (1 k-point for the optics, 106 empty bands) and 7.5 min (139 empty bands) on 4 vCPUs (AMD EPYC).", "Together these used 42 vCPU-minutes."]}}